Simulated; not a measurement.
{"formula": "Zn2SnSiAs4", "space_group": "I-4", "property": "point defect", "of": {"defect": "P on Si's site"}, "method": {"name": "r²SCAN supercell at one k-point, searched from several starting structures in PBEsol, corrected for its size, and set against HSE06's band edges", "program": "VASP 6.6.1, with our DFT code for the band edges and the permittivity, and pydefect 0.10.1 for the correction", "known_error": "Twenty donors' levels were 0.15 eV from measured ones on average, but the seven deeper than 0.1 eV were 0.4 off and the worst 1.4; formation energies were 0.5 eV off for Schottky and Frenkel pairs, nearly all in halides, and a like calculation of neutral oxygen vacancies was 0.8 eV off."}, "notes": ["Charges from +1 to −3 were calculated, in a supercell of 48 atoms whose images lie 10.7 Å apart. There, at one mean-value k-point, away from Γ, VASP relaxed 21 defect structures with PBEsol, and then, with r²SCAN, the best at each charge that the defect held. A relaxation stops, often at its first step in the second functional, once it is predicted to gain under 4 meV more in the first or 8 meV in the second, and that gain is counted. One that runs out of steps may have up to 50 meV left. The size correction (after Kumagai and Oba) uses a static permittivity of 14.0 to 14.2 by axis."], "caution": "Some of these results are doubtful; see the notes after them.", "values": {"host_band_gap_eV": 1.36, "stable_charges": [1, 0, -1], "transition_levels": [{"charges": "+1/0", "above_valence_band_eV": 1.12, "below_conduction_band_eV": 0.25}, {"charges": "0/-1", "above_valence_band_eV": 1.36, "below_conduction_band_eV": 0.01}], "formation_energy_with_fermi_level_at_valence_band_top_eV": {"+1": 0.37, "0": 1.49, "-1": 2.85, "-2": 4.66}, "formation_energy_with_fermi_level_in_mid_gap_eV": 1.05, "growth_for_these_energies": {"favours_the_defect": "most", "chemical_potentials_from_elements_at_0_K_eV": {"P": -0.25, "Si": -0.45}, "in_equilibrium_with": ["the phases into which the crystal would decompose, in its place", "elemental As", "solid ZnSiAs₂ from the Materials Project", "solid ZnAs₂ from the Materials Project", "solid ZnSiP₂ from the Materials Project"]}, "unpaired_electrons": {"+1": 0, "0": 1, "-1": 0}, "capture_of_a_carrier": {"charge_before": 0, "captures": "hole", "zero_phonon_line_eV": 1.12, "relaxation_energy_eV": 0.17, "mean_phonon_energy_meV": 23, "huang_rhys_factor": 7.5, "classical_barrier_to_nonradiative_capture_eV": 1.29, "emission_peak_if_radiative_eV": 0.94, "emission_width_at_300_K_eV": 0.23}}, "structure": {"cell": {"a": 5.733, "c": 11.356}, "sites": [["Zn", "2a", 0, 0, 0], ["Zn", "2c", 0, 0.5, 0.25], ["Sn", "2b", 0, 0, 0.5], ["Si", "2d", 0, 0.5, 0.75], ["As", "8g", 0.2297, 0.2454, 0.8672]], "relaxed_in": "r²SCAN", "starting_structure": "a calculated one from the Open Quantum Materials Database"}, "ground_state": {"method": "r²SCAN", "program": "our DFT code", "energy_above_hull_meV_per_atom": 7, "magnetic_order": "none"}, "notes_on_the_results": {"notes": ["Aligned by the mean electrostatic potential, HSE06's valence-band top lies 0.20 eV below r²SCAN's, and its conduction-band bottom 0.19 eV above r²SCAN's, whose gap is 0.97 eV with the supercell's settings. These values leave out spin–orbit coupling, which narrows the ground state's gap by 0.10 eV. Unless it is said below, a deep level stays put while those edges move, so its depth changes by that edge's shift.", "At a charge of +1, it has 4 As at 2.36 Å, where Si had 4 As at 2.37 Å. At a charge of 0, with one unpaired electron and 72% of the atoms' spin on one P and four As, it has 4 As at 2.41 to 2.43 Å, where Si had 4 As at 2.37 Å. At a charge of −1, it has 3 As at 2.34 Å, where Si had 4 As at 2.37 Å (of which 1 As is now 3.53 Å away), and lies 1.4 Å off the site.", "These energies put the crystal 7 meV per atom above its competing phases of other formulas, which is within the functional's error, so it is taken as level with them, which narrows the chemical potentials' range or fixes them.", "At a charge of 0 the defect can capture a hole from the valence-band top, which frees 1.12 eV. The atoms then move, by 2.1 amu^½ Å in mass-weighted distance, and give 0.17 eV to phonons, so the emission peaks at 0.94 eV. Of that relaxation, 0.03 eV is the correction for the cell's size, mostly for the ions' polarisation beyond it. The motion and its forces are only those within the cell. By the forces that set off that motion, the phonons' mean energy is 23 meV, and so the Huang–Rhys factor is 7.5. That makes the band 0.15 eV wide at half its height in the cold, and 0.23 eV at 300 K. The two states' parabolas cross 1.3 eV up, which is the classical barrier to capture without light. Any error in HSE06's gap passes into these energies. Stiff modes rule the phonons' mean energy, so the Huang–Rhys factor is a lower bound. In our tests in GaN, this method's emission peaks were 0.15 to 0.9 eV too low.", "With the Fermi level at the valence-band top, the formation energy is 6.60 eV at a charge of −3. By these runs that charge is never stable, and in a larger cell the defect may not keep it.", "At a charge of −2, where it isn't stable, the last carriers may be the band's own, which only so small a cell holds near the defect. The level (0/−1) lies inside r²SCAN's own conduction band, and would leave the gap if it moved with that edge to HSE06's. The level (0/−1) lies so near the conduction-band bottom that the charge −1 may not be stable. Only the nearest neighbours are listed, so longer bonds may be left out.", "The remaining notes are on the crystal's structure and ground state.", "At its size, the gap in r²SCAN is typically 20 to 40% too narrow, by our tests, and can be under half the real one."]}, "run_times": {"this_property": ["Our DFT code, r²SCAN single point (8 atoms, 4×4×4 k-mesh): 9 s on 4 vCPUs (AMD EPYC).", "Our DFT code, HSE06 single point with band energies (8 atoms, 75 k-points, bands at 3 k-points): 60 s on 16 vCPUs (AMD EPYC).", "Our DFT code, r²SCAN single point with band energies (8 atoms, 5×5×5 k-mesh, bands at 4 k-points): 12 s on 4 vCPUs (AMD EPYC).", "Our DFT code, r²SCAN DFPT Γ-point phonons, permittivity and Born charges with their ground state (8 atoms, 128 k-points, further k-points of its own for the field's response): 63 s on 16 vCPUs (AMD EPYC).", "pydefect, finite-size charge corrections, 24 runs: 2 to 3 s each on 4 vCPUs (AMD EPYC), summing to 50 s.", "Its runs, timed or not, include those on the perfect crystal, and any on an element, but not those behind its hull of competing phases."]}}